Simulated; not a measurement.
{"series": "Loss of X from Ge(OH)3X as a radical, in the gas", "what_changes": "the ligand X", "about": "These values are gathered from the members' own records, and the series may have further members that aren't given here. A pair of members is compared in the methods that have both. The methods disagree on it if two put it in opposite orders, each by more than any stated margin, and it's otherwise too close to tell if one is within that margin. Signs are counted likewise. A percentage is null where the mean size is within the margin. Agreement between methods doesn't show that they're right.", "quantities": [{"quantity": "the reaction's enthalpy at 298 K, in kJ/mol", "methods_and_checks": ["Single points, in Gaussian bases, on PBE0-D3(BJ) structures, with shared vibrational and spin–orbit terms. CCSD(T) is in a triple-zeta basis, with MP2's correction to quadruple zeta. A member may never have been made. The check that follows covers only the members that are marked as within it. On 36 measured main-group bond enthalpies (nearly all to H, halogens or alkyls, and none of them to Ga or In), ωB97M-V is off by a mean of 10 kJ/mol (3.1%), and passes the marks that were set beforehand."], "members": [{"member": "GeMe(OH)3 (X = Me)", "note": "It's within the check.", "ωB97M-V": 341.4, "PBE0-D3(BJ)": 332.6, "r²SCAN-D4": 312.0, "ωB97M(2)": 349.3, "CCSD(T)": 350.5}, {"member": "GeF(OH)3 (X = F)", "note": "It's within the check.", "ωB97M-V": 530.0, "PBE0-D3(BJ)": 517.6, "r²SCAN-D4": 521.8, "ωB97M(2)": 536.5, "CCSD(T)": 542.8}, {"member": "GeCl(OH)3 (X = Cl)", "note": "It's within the check.", "ωB97M-V": 400.1, "PBE0-D3(BJ)": 396.9, "r²SCAN-D4": 393.4, "ωB97M(2)": 404.6, "CCSD(T)": 405.2}, {"member": "Ge(NMe2)(OH)3 (X = NMe2, dimethylamido)", "ωB97M-V": 313.9, "PBE0-D3(BJ)": 300.6, "r²SCAN-D4": 282.9, "ωB97M(2)": 327.1, "CCSD(T)": 333.2}, {"member": "Ge(OH)4 (X = OH, hydroxo)", "ωB97M-V": 434.2, "PBE0-D3(BJ)": 422.8, "r²SCAN-D4": 417.8, "ωB97M(2)": 445.3, "CCSD(T)": 450.0}], "agreement": {"margin": 4.0, "all methods": {"on_each_member's_sign": {"agree": 5, "disagree": 0}, "on_each_pair's_order": {"agree": 10, "disagree": 0}}, "PBE0-D3(BJ) against ωB97M-V": {"on_each_member's_sign": {"agree": 5, "disagree": 0}, "on_each_pair's_order": {"agree": 10, "disagree": 0}, "mean_difference": -9.82, "mean_absolute_difference_as_percent_of_the_mean_size": 2.4, "mean_absolute_difference_in_changes_between_members_as_percent_of_their_mean_size": 4.5}, "r²SCAN-D4 against ωB97M-V": {"on_each_member's_sign": {"agree": 5, "disagree": 0}, "on_each_pair's_order": {"agree": 10, "disagree": 0}, "mean_difference": -18.3, "mean_absolute_difference_as_percent_of_the_mean_size": 4.5, "mean_absolute_difference_in_changes_between_members_as_percent_of_their_mean_size": 13.3}, "ωB97M(2) against ωB97M-V": {"on_each_member's_sign": {"agree": 5, "disagree": 0}, "on_each_pair's_order": {"agree": 10, "disagree": 0}, "mean_difference": 8.64, "mean_absolute_difference_as_percent_of_the_mean_size": 2.1, "mean_absolute_difference_in_changes_between_members_as_percent_of_their_mean_size": 4.2}, "CCSD(T) against ωB97M-V": {"on_each_member's_sign": {"agree": 5, "disagree": 0}, "on_each_pair's_order": {"agree": 10, "disagree": 0}, "mean_difference": 12.4, "mean_absolute_difference_as_percent_of_the_mean_size": 3.1, "mean_absolute_difference_in_changes_between_members_as_percent_of_their_mean_size": 6.7}}}, {"quantity": "the length of the bond that breaks, in Å", "methods_and_checks": ["Relaxed in PBE0-D3(BJ), in the DFT code. On 33 measured gas-phase bond lengths, PBE0-D3(BJ) is off by a mean of 0.009 Å (0.5%), and passes the marks that were set beforehand."], "members": [{"member": "GeMe(OH)3 (X = Me)", "PBE0-D3(BJ)": 1.913}, {"member": "GeF(OH)3 (X = F)", "PBE0-D3(BJ)": 1.724}, {"member": "GeCl(OH)3 (X = Cl)", "PBE0-D3(BJ)": 2.144}, {"member": "Ge(NMe2)(OH)3 (X = NMe2, dimethylamido)", "PBE0-D3(BJ)": 1.796}, {"member": "Ge(OH)4 (X = OH, hydroxo)", "PBE0-D3(BJ)": 1.75}]}]}